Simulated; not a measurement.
{"formula": "UPu4S10", "space_group": "I4/m", "property": "electric field gradients and quadrupole couplings", "method": {"name": "r²SCAN", "program": "dft", "known_error": "In our tests on 74 crystals, none a known magnet or with a U, 83 quadrupole couplings lay typically 10% from the measured ones, but small ones can be far off, and in four salts with nearly degenerate d orbitals Fe's Mössbauer splittings were mostly 1.6 to 3 times too large."}, "notes": ["The gradients are for atoms at rest. Vzz is the tensor's principal value of largest size. A coupling is the size of eQVzz/h, for the isotope's tabulated quadrupole moment Q (Stone, IAEA, INDC(NDS)-0833, 2021). A site's number counts its element's sites in the structure's order.", "Spin–orbit coupling is left out, which can move the gradients at and beside U and Pu. In our tests it moved some heavy elements' by next to nothing, and Bi's in Bi₂Se₃ by over half.", "The gradients are those of the magnetic state, whose order, uneven filling of the orbitals or slight distortion can give a site a gradient or an asymmetry that the structure's symmetry forbids. Where it makes a site's atoms differ, the largest is given. An NQR line leaves out the hyperfine field of that order, which would split it.", "The remaining notes are on the crystal's structure and ground state.", "A partly filled 5f shell has several states in r²SCAN, and a calculation can end in one that is up to 0.1 eV per atom above the lowest, with another gap and another ranking of the magnetic orders.", "The ground state's moments on uranium and plutonium are the spins alone, without the orbital moments that spin–orbit coupling brings. The real moments on uranium and plutonium, and their order, may be quite different, or they may vanish.", "r²SCAN puts the filled 5f levels of uranium and plutonium too high and the empty ones too low, which can close a gap, and then makes its magnetic order unreliable.", "r²SCAN can give a metal moments that are too large, or that the real one lacks, and can choose the wrong order."], "caution": "The crystal's structure or ground state is in some doubt; see the notes after the results.", "values": {"sites": {"U": {"Vzz_1e21_V_per_m2": null}, "Pu": {"Vzz_1e21_V_per_m2": null}, "S1": {"Vzz_1e21_V_per_m2": 0.5, "asymmetry": 0.0, "Vzz_axis": "along c", "isotope": "33S", "quadrupole_coupling_size_MHz": 0.84, "highest_NQR_line_MHz": 0.42}, "S2": {"Vzz_1e21_V_per_m2": -0.34, "asymmetry": 0.72, "Vzz_axis": "at 87° to its shortest bond (to U)", "isotope": "33S", "quadrupole_coupling_size_MHz": 0.563, "highest_NQR_line_MHz": 0.305}}}, "structure": {"cell": {"a": 10.283, "c": 6.428}, "sites": [["U", "2a", 0, 0, 0], ["Pu", "8h", 0.1994, 0.3993, 0], ["S", "4d", 0, 0.5, 0.25], ["S", "16i", 0.0982, 0.1979, 0.2491]], "relaxed_in": "r²SCAN", "starting_structure": "a calculated one from the Alexandria database"}, "ground_state": {"method": "r²SCAN", "program": "dft", "energy_above_hull_meV_per_atom": 18, "magnetic_order": "ferromagnetic", "kind_of_order_is_decided_in_this_method": false}, "notes_on_the_results": {"notes": ["In 10²¹ V/m², Vzz comes out as −7.42 (asymmetry 0.00) at U and +8.64 (asymmetry 0.67) at Pu. That isn't given as a value, since the f shell may be partly filled, and this calculation can't be relied on for which of its orbitals are filled.", "By Löwdin's projections, S1's p orbital along the axis of Vzz holds 1.48 electrons, and the two across it 1.50 each on average; S2's p orbital along the axis of Vzz holds 1.50 electrons, and the two across it 1.48 each on average. These counts move charge from anions to cations, so they compare only between sites with like neighbours, and to about 0.03 electron. In our tests an imbalance of under 0.2 electron followed the gradient poorly.", "The remaining notes are on the crystal's structure and ground state.", "The magnetic order is undecided, since a further order might lie lower by a rougher run, and the search that included it couldn't be completed.", "Spin–orbit coupling takes the ground state's density of states at the Fermi level from 0.60 to 0.88 per eV per atom. So large a change may come from a sharp peak, and is then unreliable."]}, "run_times": {"this_property": ["r²SCAN single point, with its SCF unconverged, 2 runs (60 atoms, 64 k-points, spin-polarised): 64 to 71 min each on 16 vCPUs.", "r²SCAN single point, out of memory (60 atoms, 64 k-points, spin-polarised): 3 s on 32 vCPUs (Intel Xeon).", "r²SCAN single point with electric field gradients, 2 runs (15 atoms, spin-polarised): 2.0 min (256 k-points) and 4.8 min (640 k-points) on 16 vCPUs (Intel Xeon).", "r²SCAN single point (15 atoms, 256 k-points, spin-polarised): 1.7 min on 16 vCPUs (Intel Xeon).", "Together these used 38 vCPU-hours."]}}